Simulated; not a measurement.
{"formula": "Mo2N", "space_group": "P6_3/mmc", "property": "surface energy and work function", "of": {"face": "(1 0 -1 0)", "termination": "Mo2N, with Mo2N at 0.82 Å beneath it as cut"}, "method": {"name": "r²SCAN on a slab", "program": "dft", "known_error": "In our r²SCAN tests, work functions were 0.2 eV too low on average and up to 0.7 (37 faces of 16 crystals), and five elements' mean surface energies within 21% of measurement; compounds' are untested."}, "notes": ["The surface stress is rough: in our test on one face of a metal, it went from 0.8 to 1.9 N/m with the mesh and the thickness.", "The cut breaks 34.3 Mo–Mo (2.83 to 2.86 Å) and 13.7 Mo–N (2.16 Å) bonds per nm², for the two new faces together.", "The slab is bare and stoichiometric. A learned potential (PET-OMat) chose its cut and starting positions, from which r²SCAN relaxed it. A reconstruction may have been missed, and no other thickness was tried."], "structure": {"cell": {"a": 2.856, "c": 10.208}, "sites": [["Mo", "4f", "1/3", "2/3", 0.6128], ["N", "2c", "1/3", "2/3", 0.25]], "relaxed_in": "r²SCAN", "starting_structure": "a guess, made by putting other elements into another crystal's structure, and relaxing or resizing it with learned potentials", "slab": {"atoms": 30, "thickness_A": 12.4, "surface_cell": {"a": 2.86, "b": 10.21, "gamma": 90.0}}}, "values": {"surface_energy_J_per_m2": 2.87, "work_function_eV": 4.66, "tensile_surface_stress_averaged_over_directions_N_per_m": 2.0, "outer_atoms_move_out_from_slab_middle_A": {"Mo": -0.15, "N": -0.16}}, "measured": ["Measured on Mo2N (phase not stated): work function 5.33 eV."], "ground_state": {"method": "r²SCAN", "program": "dft", "energy_above_hull_meV_per_atom": 19, "magnetic_order": "none"}, "run_times": {"this_property": ["The learned potential PET-OMat, first guess at the structure, which DFT may not use (6 atoms): 9 s on 4 vCPUs (Intel Xeon).", "The learned potential PET-OMat, screening and relaxations of candidate slabs, 3 runs (at most 112 atoms): from 40 s (1 face) to 3.4 min (13 faces) on 16 vCPUs (AMD EPYC), summing to 5.2 min.", "r²SCAN relaxation in a fixed cell, 3 runs (cell with vacuum): from 28 s (30 atoms, 52 k-points, 5 steps) to 54 s (30 atoms, 52 k-points, 7 steps) on 16 vCPUs (AMD EPYC), summing to 2.1 min.", "r²SCAN single point, 4 runs: from 12 s (12 atoms, 1,463 k-points) to 45 s (30 atoms, 114 k-points, cell with vacuum) on 16 vCPUs (AMD EPYC), summing to 2.2 min.", "r²SCAN single point, 2 runs (6 atoms, 3,078 k-points): 52 to 72 s each on 4 vCPUs (AMD EPYC).", "Together these used 2.7 vCPU-hours.", "These runs were for 3 cuts of its faces together."]}}